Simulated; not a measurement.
{"formula": "Cs2CrH5", "space_group": "P4/mmm", "property": "refractive index and optical absorption", "method": {"name": "r²SCAN by independent particles, moved to HSE06's gap, without excitons, local fields, phonons or spin–orbit coupling", "program": "dft", "known_error": "We have no test on magnets, and in our tests on 54 other crystals with direct gaps over 1.2 eV, it missed the refractive index measured below the gap by 3% on average."}, "notes": ["In a magnet one shift for all transitions is crude, and those within an ion's own shell, which colour many such crystals, are missing.", "HSE06 can open a false gap in a magnetic chalcogenide, pnictide or intermetallic compound of V, Cr, Fe, Co or Ni that is really a metal, or make a real gap far too wide: in one of our tests three times the measured one.", "The onsets share the error of HSE06's gap. In our tests on 44 magnetic insulators of 3d metals, HSE06 missed the measured gap, mostly an edge of absorption, by 0.7 eV on average, and was usually too wide.", "The remaining notes are on the crystal's structure and ground state.", "r²SCAN can choose the wrong magnetic order, or give one to a crystal that really has none."], "caution": "The crystal's structure or ground state is in some doubt; see the notes after the results.", "values": {"refractive_index_at_long_wavelengths": 1.71, "electronic_permittivity": 2.94, "refractive_index_at_589_nm": 1.76, "refractive_index_at_589_nm_by_polarisation": {"across c": 1.75, "along c": 1.78}, "birefringence_at_long_wavelengths": 0.021, "birefringence_at_589_nm": 0.025, "abbe_number": 21, "onset_of_direct_absorption_at_1_per_μm_eV": 3.92, "onset_above_band_gap_eV": 0.37, "onset_of_direct_absorption_at_10_per_μm_eV": 4.95, "direct_absorption_at_589_nm_per_μm": 0, "efficiency_of_an_ideal_solar_cell_0.5_μm_thick_by_direct_absorption_percent": 0.1}, "structure": {"cell": {"a": 6.651, "c": 3.775}, "sites": [["Cs", "2e", 0, 0.5, 0.5], ["Cr", "1a", 0, 0, 0], ["H", "1b", 0, 0, 0.5], ["H", "4j", 0.185, 0.185, 0]], "relaxed_in": "r²SCAN", "starting_structure": "a calculated one, made by putting other elements into a structure from the Materials Project or the Crystallography Open Database and relaxing it with the learned potential PET-OMat"}, "ground_state": {"method": "r²SCAN", "program": "dft", "energy_above_hull_meV_per_atom": 10, "magnetic_order": "antiferromagnetic"}, "notes_on_the_results": {"notes": ["Every transition is moved up by 1.03 eV, which makes the least direct gap 3.61 eV, as in HSE06. The band gap in HSE06 is 3.55 eV, and without phonons nothing is absorbed between the two.", "The transition across r²SCAN's least direct gap is forbidden or nearly so: its Kane energy 2|p|²/m is under 0.01 eV. The first transition at that point whose mean Kane energy is 1 eV or more lies 1.73 eV higher.", "Direct absorption that is under 1 per μm, but can still matter in a thick piece, begins at the least direct gap of 3.61 eV.", "Some polarisation reaches 1 per μm at 3.90 eV, and at 4.44 eV all of them do, a spread of 0.54 eV. By axis, it is first reached at 3.90 eV across c and 4.44 eV along c.", "Up to 11 eV, the mean ε₂, smoothed by 0.1 eV, has peaks of 4.3 at 5.7 eV, 2.1 at 6.7 eV and 3.0 at 10.0 eV.", "The remaining notes are on the crystal's structure and ground state.", "Without a U, the gap in r²SCAN of a compound with moments on an open d shell can be several times too narrow."]}, "run_times": {"this_property": ["HSE06 single point with band energies (16 atoms, 32 k-points, bands at 1 k-point, spin-polarised): 38 s on 16 vCPUs (AMD EPYC).", "r²SCAN single point with independent-particle optics (16 atoms, 108 k-points, 111 bands, k·p interpolation between the k-points, spin-polarised): 58 s on 4 vCPUs (AMD EPYC 9R45).", "r²SCAN single point with independent-particle optics (16 atoms, 108 k-points, 1 k-point for the optics, 40 empty bands, spin-polarised): 32 s on 4 vCPUs (Intel Xeon).", "Together these used 16 vCPU-minutes."]}}